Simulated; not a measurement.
{"formula": "La3AuSnSe7", "space_group": "P6_3", "property": "band gap under pressure", "method": {"name": "r²SCAN+rVV10, from cells of slightly less and more volume with the shape and atoms relaxed, at 0 K", "program": "dft", "known_error": "In our tests of r²SCAN on nine mostly stiff crystals without moments, the gap's dE/d ln V was on average 1.0 eV from the measured one and its dE/dP 7 meV per GPa, though a soft crystal's error per GPa can be many times that."}, "notes": ["The slopes leave out spin–orbit coupling, which can change them.", "The remaining notes are on the crystal's structure and ground state.", "The gap in r²SCAN+rVV10 is typically 20 to 30% too narrow, by our tests."], "caution": "Some of these results are doubtful; see the notes after them.", "values": {"gap_slope_with_pressure_meV_per_GPa": -8.0, "gap_slope_with_log_volume_eV": 0.45, "least_direct_gap_slope_with_log_volume_eV": 0.47, "hydrostatic_bulk_modulus_GPa": 57.0}, "structure": {"cell": {"a": 10.801, "c": 6.294}, "sites": [["La", "6c", 0.1347, 0.3562, 0], ["Au", "2a", 0, 0, 0.468], ["Sn", "2b", "1/3", "2/3", 0.5823], ["Se", "2b", "1/3", "2/3", 0.1869], ["Se", "6c", 0.0879, 0.5721, 0.7493], ["Se", "6c", 0.1032, 0.2688, 0.4811]], "relaxed_in": "r²SCAN+rVV10", "starting_structure": "a guess, made by putting other elements into another crystal's structure, and relaxing or resizing it with learned potentials"}, "ground_state": {"method": "r²SCAN+rVV10", "program": "dft", "energy_above_hull_meV_per_atom": 0, "band_gap_eV": 1.67, "band_gap_with_spin_orbit_eV": 1.6, "magnetic_order": "none"}, "notes_on_the_results": {"notes": ["With 2% less and more volume (steps of 0.02 in ln V), and the shape and atoms relaxed, the pressure changes by +1.19 and −1.09 GPa, which is a bulk modulus of 57.0 GPa. Each 1% of volume changes a by 0.32% and c by 0.37%.", "The r²SCAN+rVV10 gap changes by −9 meV when squeezed and by +10 meV when stretched, so dE/d ln V is 0.45 eV and dE/dP is −8.0 meV per GPa.", "The gap stays direct, so the least direct gap has nearly the same slope.", "A slope of under 1 eV in the volume is within the method's error, so even its sign is unsure."]}, "run_times": {"this_property": ["r²SCAN+rVV10 relaxation in a fixed cell, 7 runs (24 atoms, 96 k-points): from 26 s (1 step) to 76 s (5 steps) on 16 vCPUs (AMD EPYC), summing to 5.8 min.", "r²SCAN+rVV10 single point with band energies, 3 runs (24 atoms, 36 k-points, bands at 34 k-points): 33 to 36 s each on 16 vCPUs (AMD EPYC), summing to 1.7 min.", "Together these used 2.0 vCPU-hours."]}}